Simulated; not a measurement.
{"material": "amorphous Sb₅₇Se₄₃", "family": "selector and phase-change alloys", "design": {"base": "Sb", "second": "Se", "second_percent": 43, "third": null, "third_percent": 0, "fourth": null, "fourth_percent": 0}, "nominal_atomic_percent": {"Sb": 57.0, "Se": 43.0}, "method": "One cell of this glass, which learned potentials quenched from the melt and DFT then relaxed. One cell's values scatter about the glass's. The melts were cooled under a load, which was chosen to bring six trial glasses near their measured densities. So fast a quench leaves more disorder than a real glass has, and the composition may really crystallise or unmix. VASP then calculated the cells in r²SCAN+rVV10 at one k-point, without spin. A learned potential proposes how the ions follow a strain or a field, and directions in which it slides are pinned. That can leave one cell's modulus a fifth too high. The moduli are Voigt's averages, an upper bound. Neighbours are counted within 0.4 Å of the sum of their covalent radii but not across four-membered rings, and their means are over the atoms. The mean bond length averages each kind of bond's median. The formation energy is from the elements' crystals and molecules, with no correction. The electrons' responses are plain r²SCAN's. The spectrum is of independent electrons on a finer mesh, with the empty bands raised by HSE06's shift. Tauc's line is fitted where α is 100,000 to 400,000 per cm. The index is at 1550 nm, from that spectrum alone. The index leaves out the defects' absorption, below the Tauc gap or under 0.25 eV in r²SCAN. A nearly gapless cell's index can be a fifth from the others'.", "check_against_measurements": {"summary": "Against measurements on chalcogenide films and glasses, this method's mean error, and its root-mean-square error in a change, were: density 3% low and 4% (32 cases, and 1 with no value); Young's modulus 14% low and 20% (32 cases); index 7% high and 11% (18 cases); dielectric constant κ 4% high and 24% (8 cases, and 2 with no value); Tauc gap 22% low and 29% (27 cases). Over amorphous materials of all sorts, they were 1% high and 2% for 50 bond lengths, and 1% high and 13% for 53 coordination numbers. Between like materials the Tauc gap did no better than predicting no change. There were too few cases to judge dielectric constant κ. No formation energy or thermal conductivity was compared.", "properties": {"density": {"bar": "met", "least_change_taken_as_resolved": "10%"}, "Young's modulus": {"bar": "missed, with an error in a change of 20%, against a bar of 13% and 44% for predicting no change", "least_change_taken_as_resolved": "22%"}, "refractive index": {"bar": "missed, with an error in a change of 11%, against a bar of 3.5% and 22% for predicting no change", "least_change_taken_as_resolved": "13%"}, "mean bond length": {"bar": "missed, with an error in a change of 2.7% among films, against a bar of 2% and 22% for predicting no change", "least_change_taken_as_resolved": "4%"}, "mean coordination number": {"bar": "missed, with an error in a change of 13% (15% among films), against a bar of 10% and 69% for predicting no change", "least_change_taken_as_resolved": "17%"}}, "failed": {"Tauc gap, between like materials": "an error in a change of 29%, against a bar of 9% and 24% for predicting no change"}}, "atoms_in_the_cell": {"Sb": 56, "Se": 42}, "density_g_per_cm3": 5.504, "mean_coordination": 2.796, "mean_bond_length_angstrom": 2.739, "formation_energy_ev_per_atom": -0.08, "refractive_index": 4.442, "tauc_gap_ev": 0.664, "hse06_gap_between_levels_at_gamma_ev": 0.754, "failures": ["It gave no response to a field. Its Born charges missed their sum rule by over 0.1 e an atom, as a stalled run's can, and it is left out.", "It gave no elastic constants. They came out unstable, which this method's noise can cause."], "structure_from_the_learned_potential": {"cubic_cell_side_angstrom": 14.274, "positions_angstrom": {"Sb": [[2.251, 8.713, 4.32], [9.013, 10.784, 4.865], [7.585, 4.464, 13.61], [7.734, 0.46, 11.021], [13.946, 11.133, 2.65], [6.954, 6.338, 11.165], [6.954, 3.278, 8.543], [7.091, 6.721, 8.299], [3.936, 8.581, 12.092], [1.328, 9.842, 0.191], [10.521, 12.586, 3.142], [13.251, 11.776, 13.422], [10.162, 6.229, 11.021], [9.926, 7.501, 0.561], [1.685, 12.896, 5.765], [1.221, 2.33, 7.192], [2.797, 12.07, 13.357], [13.117, 4.363, 9.692], [10.303, 3.235, 1.918], [0.962, 10.949, 10.063], [10.036, 8.885, 12.233], [4.228, 2.826, 7.374], [7.492, 14.031, 1.621], [4.139, 5.789, 11.444], [7.513, 1.758, 4.965], [10.834, 4.206, 5.696], [4.53, 9.796, 7.338], [13.256, 1.685, 3.834], [5.011, 2.118, 13.478], [11.798, 0.815, 11.42], [5.641, 10.923, 3.735], [10.83, 0.63, 14.168], [12.64, 12.203, 7.645], [13.601, 5.767, 2.541], [4.666, 2.102, 4.649], [2.155, 14.24, 0.841], [7.445, 3.124, 2.047], [10.335, 1.937, 7.954], [6.936, 11.135, 10.107], [7.45, 11.405, 0.168], [7.087, 6.954, 0.718], [10.074, 9.298, 8.675], [1.059, 8.663, 11.85], [3.949, 8.329, 0.705], [7.332, 5.642, 3.401], [10.415, 4.871, 13.748], [10.372, 12.13, 13.263], [4.482, 5.936, 6.141], [4.329, 0.144, 8.461], [7.743, 0.587, 7.739], [12.039, 9.104, 6.572], [1.994, 3.771, 0.834], [0.762, 5.273, 12.969], [7.152, 9.057, 12.186], [1.001, 7.249, 8.019], [4.75, 11.056, 1.005]], "Se": [[5.245, 8.049, 4.926], [7.743, 9.813, 2.614], [4.24, 13.165, 6.106], [5.46, 2.208, 10.799], [0.57, 12.978, 11.66], [4.017, 7.55, 8.609], [4.356, 4.782, 13.924], [1.342, 4.925, 9.195], [8.322, 1.278, 13.466], [4.368, 11.173, 9.648], [13.298, 6.641, 0.073], [10.086, 11.88, 7.44], [10.38, 8.547, 4.705], [13.574, 3.232, 1.568], [12.57, 0.57, 8.121], [13.637, 13.868, 0.665], [1.901, 5.929, 2.376], [10.591, 1.762, 4.724], [10.07, 13.146, 10.757], [4.708, 4.629, 3.732], [13.71, 3.224, 11.945], [1.721, 0.237, 8.741], [12.708, 6.718, 10.7], [7.51, 9.288, 7.755], [1.91, 9.998, 6.625], [9.723, 6.459, 8.353], [1.859, 6.329, 5.661], [4.919, 0.329, 1.528], [1.568, 1.179, 4.797], [7.876, 4.154, 6.033], [12.641, 10.704, 9.887], [2.204, 11.92, 3.392], [11.244, 10.729, 1.485], [13.54, 3.856, 5.218], [10.391, 5.472, 3.35], [12.901, 6.681, 6.855], [10.09, 2.605, 10.541], [2.521, 1.469, 12.946], [6.291, 12.801, 12.191], [7.02, 13.142, 4.105], [12.738, 12.642, 4.565], [13.914, 8.795, 3.859]]}}, "structure_relaxed_by_dft": {"cubic_cell_side_angstrom": 14.514, "positions_angstrom": {"Sb": [[2.295, 9.158, 4.415], [9.285, 10.847, 4.937], [7.611, 4.503, 13.812], [7.75, 0.428, 11.305], [14.241, 11.402, 2.724], [7.083, 6.563, 11.27], [7.67, 3.503, 8.566], [7.129, 6.909, 8.388], [3.99, 8.807, 12.277], [1.394, 9.951, 0.296], [10.786, 12.648, 3.156], [13.46, 11.998, 13.714], [10.346, 6.152, 11.203], [10.003, 7.436, 0.741], [1.772, 13.135, 5.974], [1.282, 2.336, 7.282], [2.805, 12.27, 13.709], [13.301, 4.467, 9.759], [10.491, 3.239, 2.007], [1.012, 11.118, 10.317], [10.203, 8.732, 12.596], [4.164, 2.982, 7.524], [7.417, 14.295, 1.645], [4.23, 6.037, 11.471], [7.659, 1.777, 5.1], [11.314, 4.132, 5.804], [4.646, 10.04, 7.434], [13.494, 1.719, 3.803], [4.92, 2.314, 13.609], [11.915, 0.511, 11.549], [5.971, 11.103, 3.872], [10.86, 0.555, 14.364], [12.918, 12.461, 7.887], [13.821, 5.873, 2.467], [4.781, 2.219, 4.789], [2.163, 0.034, 0.824], [7.575, 3.226, 1.937], [10.266, 2.084, 8.32], [7.091, 11.314, 10.307], [7.434, 11.668, 0.186], [7.125, 6.998, 0.73], [10.275, 9.355, 8.871], [1.095, 8.861, 12.161], [3.979, 8.596, 0.672], [7.342, 5.711, 3.37], [10.487, 4.832, 14.091], [10.549, 12.306, 13.505], [4.502, 6.187, 6.158], [4.366, 0.282, 8.579], [7.701, 0.68, 7.846], [12.222, 9.208, 6.724], [1.888, 4.032, 0.671], [0.586, 5.475, 13.004], [7.334, 9.185, 12.384], [0.885, 7.309, 7.957], [4.77, 11.359, 1.22]], "Se": [[5.297, 8.268, 4.939], [7.977, 10.011, 2.62], [4.336, 13.49, 6.269], [5.615, 2.203, 11.117], [0.703, 13.125, 11.948], [4.154, 7.739, 8.625], [4.339, 4.949, 13.876], [1.281, 5.023, 9.179], [8.369, 1.196, 13.74], [4.529, 11.382, 9.764], [13.41, 6.797, 14.474], [10.373, 11.887, 7.483], [10.597, 8.586, 4.839], [13.806, 3.405, 1.457], [12.728, 0.35, 8.734], [13.875, 14.11, 0.658], [1.886, 6.165, 2.212], [11.1, 1.621, 5.158], [10.153, 13.128, 11.001], [4.805, 4.703, 3.745], [13.864, 3.362, 12.027], [1.733, 0.286, 8.879], [12.848, 6.849, 10.681], [7.736, 9.446, 7.933], [2.045, 10.229, 6.826], [9.807, 6.593, 8.591], [1.886, 6.596, 5.603], [4.857, 0.222, 1.761], [1.49, 1.103, 4.888], [8.177, 4.21, 6.066], [12.939, 10.931, 10.079], [2.285, 12.13, 3.599], [11.67, 10.817, 1.544], [13.913, 3.986, 5.027], [10.651, 5.369, 3.517], [13.101, 6.746, 6.799], [10.194, 2.391, 10.926], [2.446, 1.506, 13.144], [6.314, 12.94, 12.412], [7.315, 13.343, 4.176], [12.979, 12.884, 4.57], [14.202, 9.101, 4.0]]}}, "run_times": ["melt and quench on a learned NEP in LAMMPS, and an anneal on PET-MAD-S 1.6, 6 runs (98 to 102 atoms): 1,080 to 1,326 s each on 4 vCPUs (AMD EPYC).", "r²SCAN+rVV10 relaxation in VASP, 6 runs (98 to 102 atoms): 431 to 912 s each on 16 vCPUs (AMD EPYC, Intel Xeon).", "r²SCAN response to a field in VASP, 3 runs (98 to 102 atoms): 1,138 to 4,802 s each on 16 vCPUs (AMD EPYC, Intel Xeon).", "r²SCAN+rVV10 force constants in VASP, 2 runs (98 to 102 atoms): 400 to 585 s each on 16 vCPUs (AMD EPYC, Intel Xeon).", "r²SCAN+rVV10 elastic constants in VASP, 5 runs (98 to 102 atoms): 601 to 1,098 s each on 16 vCPUs (AMD EPYC, Intel Xeon).", "HSE06 levels in VASP, 4 runs (98 to 102 atoms): 137 to 246 s each on 16 vCPUs (AMD EPYC, Intel Xeon).", "r²SCAN optical spectrum in VASP, 4 runs (98 to 102 atoms): 385 to 674 s each on 16 vCPUs (AMD EPYC, Intel Xeon).", "r²SCAN+rVV10 elastic constants in VASP, with no result: 808 s on 16 vCPUs (Intel Xeon).", "r²SCAN response to a field in VASP, with no result: 8,753 s on 16 vCPUs (AMD EPYC)."]}